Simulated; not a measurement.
{"formula": "CoP2", "space_group": "P2_1/c", "property": "band gap", "method": {"name": "HSE06, without phonons or spin–orbit coupling, but for the values that name the coupling", "program": "dft", "known_error": "In our tests on eight compounds of Cr, Fe, Co or Ni without moments, HSE06's gap was always wider than the measured one, by 0.5 to 2.3 eV, about as much as it lay above plain r²SCAN's."}, "notes": ["If this gap lies between the filled and the empty d levels of Co, HSE06 may overstate it, since in pyrite it sets such levels over 1 eV farther apart than GW does (Zhang and Jiang, 2021, Front. Chem. 9, 747972).", "Coordinates of k are in the reciprocal axes of the conventional cell."], "caution": "The crystal's structure or ground state is in some doubt; see the notes after the results.", "structure": {"cell": {"a": 5.519, "b": 5.523, "c": 5.586, "beta": 114.34}, "sites": [["Co", "4e", 0.2279, 0.0018, 0.2122], ["P", "4e", 0.1605, 0.128, 0.8186], ["P", "4e", 0.3424, 0.6262, 0.1327]], "relaxed_in": "r²SCAN", "starting_structure": "a measured one from the Crystallography Open Database"}, "values": {"band_gap_eV": 0.77, "gap_type": "direct", "valence_top_at": "zone-boundary point k = (0.5, 0, 0)", "conduction_bottom_at": "zone-boundary point k = (0.5, 0, 0)", "least_direct_gap_eV": 0.77, "band_gap_with_spin_orbit_eV": 0.77}, "measured": ["Measured: band gap 0.34 eV (powder, temperature dependence of resistivity)."], "ground_state": {"method": "r²SCAN", "program": "dft", "energy_above_hull_meV_per_atom": 0, "band_gap_eV": 0.56, "magnetic_order": "none"}, "notes_on_the_results": {"notes": ["Spin–orbit coupling doesn't change the gap in r²SCAN on this structure, and so is taken not to change HSE06's.", "The remaining notes are on the crystal's structure and ground state.", "Learned potentials relaxed some other structures of this formula and put them higher, and DFT didn't calculate them, so one may still be lower."]}, "run_times": {"this_property": ["HSE06 single point with band energies (12 atoms, 90 k-points, bands at 9 k-points): 2.6 min on 16 vCPUs (AMD EPYC).", "r²SCAN+SOC single point with band energies (12 atoms, 90 k-points, with a search for the band edges): 3.3 min on 16 vCPUs (Intel Xeon).", "Together these used 94 vCPU-minutes.", "Of these, the runs added for a study of the band edges with spin–orbit coupling used 53 vCPU-minutes."]}}